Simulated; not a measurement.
{"formula": "CrAsTe4", "space_group": "P2/m", "property": "orbital make-up of the electronic states", "method": {"name": "r²SCAN+rVV10, with Löwdin's projections of the states", "program": "our DFT code", "known_error": "In our tests on 61 crystals, our DFT code and VASP agreed within 0.05 eV on a centre and 1 point on a share nine times in ten, but another choice of orbitals often changes a share by 10 to 60% of itself, and typically moves a centre by 0.1 eV, or by 0.3 for an early metal's d and 0.7 for a metal's p."}, "notes": ["Our DFT code projects the states on free atoms' orbitals, made orthogonal by Löwdin's method, and our own script averages over energy, so counts and shares are approximate.", "A shell's centre is the mean energy of the middle 80% of its filled states, over all its element's atoms, and its marks are the means around their 10% and 90% points. Its count includes its share of the bonds, so a formally empty shell has one too.", "Energies are from the Fermi level, and states are counted down to −17 eV. A shell may have gaps between its marks, so its centre is a mean and needn't be a level. Weight in a distant band can pull a mark far out, and the centre too.", "Densities of states are of both spins, and are converged to about 5%, except beside narrow peaks and in dips. Those at the Fermi level are averaged over about 0.1 eV, so beside a steep edge they take in its tail.", "The rest of the states lies in shells that aren't named, such as most elements' outer s, or in no orbital, as between the atoms. Most metals' empty p shells aren't projected on, so their neighbours' counts and shares take in part of that weight.", "These states are calculated without spin–orbit coupling, which would split Te 5p.", "The remaining notes are on the crystal's structure and ground state.", "r²SCAN+rVV10 can give a metal moments that are too large, or that the real one lacks, and can choose the wrong order."], "structure": {"cell": {"a": 5.806, "b": 3.914, "c": 7.13, "beta": 94.77}, "sites": [["Cr", "1a", 0, 0, 0], ["As", "1f", 0, 0.5, 0.5], ["Te", "2m", 0.2663, 0, 0.3247], ["Te", "2n", 0.2638, 0.5, 0.8593]], "relaxed_in": "r²SCAN+rVV10", "starting_structure": "a calculated one from the Alexandria database"}, "values": {"filled_shells": {"Cr 3d": {"electrons_per_atom": 4.9, "centre_eV": -2.09, "lower_mark_eV": -4.2, "upper_mark_eV": -1.0}, "As 4s": {"electrons_per_atom": 1.9, "centre_eV": -10.87, "lower_mark_eV": -13.6, "upper_mark_eV": -4.2}, "As 4p": {"electrons_per_atom": 3.1, "centre_eV": -4.16, "lower_mark_eV": -9.7, "upper_mark_eV": -1.5}, "Te 5s": {"electrons_per_atom": 1.9, "centre_eV": -11.05, "lower_mark_eV": -12.7, "upper_mark_eV": -7.1}, "Te 5p": {"electrons_per_atom": 4.2, "centre_eV": -2.71, "lower_mark_eV": -5.5, "upper_mark_eV": -0.6}}, "states_at_the_fermi_level_per_eV_per_atom": 0.35, "mean_states_per_eV_per_atom_in_ranges_from_the_fermi_level": {"−1.5 to 0 eV": 0.71, "−0.3 to 0 eV": 0.57, "0 to 0.3 eV": 0.36, "0 to 1.5 eV": 0.3}, "shares_at_the_fermi_level_percent": {"Te 5p": 79, "Cr 3d": 9, "As 4p": 4, "As 4s": 3, "Te 5s": 2, "the rest": 3}, "states_at_the_fermi_level_per_eV_per_atom_of_its_element": {"Cr 3d": 0.2, "As 4s": 0.06, "As 4p": 0.092, "Te 5s": 0.009, "Te 5p": 0.42}}, "ground_state": {"method": "r²SCAN+rVV10", "program": "our DFT code", "energy_above_hull_meV_per_atom": 53, "magnetic_order": "antiferromagnetic"}, "notes_on_the_results": {"notes": ["Within 1.5 eV of the Fermi level the density of states, per eV and atom and averaged over about 0.1 eV, is highest (1.16) at the lower end of that range. Within 1.5 eV of the Fermi level it is lowest (0.015) at +1.05 eV."]}, "run_times": {"this_property": ["Our DFT code, r²SCAN+rVV10 single point with density of states (12 atoms, 135 k-points, 1,020-point k-mesh for the density of states, spin-polarised): 76 s on 16 vCPUs (AMD EPYC)."]}}